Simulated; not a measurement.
{"conductor": "TiSi2 (C54)", "space_group": "Fddd (70)", "shape": "a free-standing wire along [010]", "atoms_in_the_bare_cut's_repeat": "Ti3Si6", "nominal_diameter_nm_at_r²SCAN's_lattice": 0.44, "series": ["The wires of TiSi2 (C54) along [010]"], "about": "The ballistic conductance counts the channels that are open along the current, with the atoms at rest. It's the most that this perfect periodic structure could pass, with ideal contacts, and isn't a resistivity: a real line conducts far less once it's longer than a mean free path, and roughness can scatter its surface's states most.", "method": "Plane-wave PAW DFT in VASP, in r²SCAN, PBEsol and RPBE, at 450 eV, with the datasets Si and Ti_pv, about 11 Å of vacuum and no dipole correction. The structure is r²SCAN's, and in PBEsol and RPBE it's scaled evenly to that method's own bulk volume, without being relaxed again. The self-consistent run, which gives the work function, has a Gaussian smearing of 0.06 eV, and k-points that span 60 Å or more. In its fixed potential we took the bands and their slopes at 32 k-points in r²SCAN, on a mesh that is 4 times as fine near the Fermi level. Our own script then continued each level linearly across its cell of that mesh, found the chemical potential at 300 K, and averaged the number of open channels over the electrons' energies. The bulk's values are calculated likewise, along the same direction. The nominal diameter and cross-section are those of a cylinder that holds the conductor's atoms at the bulk's mean volume for an atom. The excess energy is at 0 K, over as much of the bulk crystal as its atoms make. 1 fΩ m² is 10⁻¹⁵ Ω m², and one quantum is 77.5 µS.", "structure_found_by": "Of the round cuts of about this diameter through the crystal, we took the one that breaks the fewest bonds for its girth and keeps near the formula, by a count of bonds and not by DFT. It keeps r²SCAN's bulk lattice along its axis, in the shortest repeat. PBEsol relaxed all its atoms, both as cut and from a shaken start with no symmetry. The shaken one ended no lower, to within 5 meV, so r²SCAN then relaxed the other. Longer repeats and other packings weren't searched, so it needn't be the lowest form, and a real wire might reconstruct or break up. r²SCAN's relaxation has 0.1 eV of smearing, and k-points that span 40 Å or more. With those it also tried a start with parallel moments and one with mixed signs. The cell is 0.116 eV lower with moments, so it was relaxed again with them, and the other methods start from those. Each method's final run also started from larger moments, whose state is taken, with no further relaxation, if it's over 3 meV lower. r²SCAN was also searched again with its final run's settings, from parallel and mixed moments, and the lowest settled state is taken if it's over 3 meV lower, in that method alone and with no further relaxation. Another magnetic order may be lower still.", "tests": "Our sums gave free electrons' exact conductance within 1% in one, two and three dimensions, but they can miscount at a node or a small gap, usually upwards, unless the mesh there is very fine. Several metals' bulk conductances are within about 1% of those that a second code, our DFT code, gave by another method, and CoSi's and CuAl2's within 3%. A finer mesh moved most tested bulks' by at most about 1%. In six wires, of Cu, Ru, Mo, NiAl, CoSi and NbAs, a cutoff of 600 eV, 5 Å more vacuum or denser k-points in the self-consistent run moved r²SCAN's conductance by at most 1.3%, its excess energy by 0.2% and its work function by 0.09 eV (2%). Two other settings matter more. ", "lab_check": "The conductance hasn't been checked against measurements. The work functions missed our check, on 24 clean faces of ten elements, in films of 1.5 nm or more, against Derry, Kern and Worth's recommended values (as arXiv:1902.07811 quotes them). On average r²SCAN's were 0.28 eV (5.9%) off, PBEsol's 0.20 eV (4.2%) and RPBE's 0.41 eV (8.7%), mostly too low, where our mark was 5%. Their changes between faces were 38 to 43% off, against a mark of 35%, though about 89% had the right sign.", "doubts": ["Some of these results are doubtful; see the notes after them."], "results": {"r²SCAN": {"ballistic_conductance_along": {"[010]": {"in_quanta_of_2e2_over_h": 0.0, "per_area_of_the_cross_section_per_fOhm_m2": 0.0, "the_bulk's_per_fOhm_m2": 0.594, "over_the_bulk's": 0.0, "quanta_with_the_chemical_potential_shifted_by_eV": {"-0.2": 0.0003, "-0.1": 0.0, "+0.1": 0.0, "+0.2": 0.0006}, "conductivity_over_the_bulk's_if_all_states_had_one_lifetime": 0.0}}, "gap_eV": 0.83, "density_of_states_at_the_chemical_potential_per_eV_and_atom_of_the_conductor": 0.0, "the_bulk's_density_of_states": 0.356, "work_function_eV": 4.47, "excess_energy_eV_per_atom": 1.417, "excess_energy_per_nominal_surface_J_m2": 1.79, "moments_in_the_atoms'_spheres_muB": {"least": -0.56, "most": 0.57, "sum": 0.01}}, "PBEsol": {"lengths_scaled_by": 0.9958, "ballistic_conductance_along": {"[010]": {"in_quanta_of_2e2_over_h": 0.0062, "per_area_of_the_cross_section_per_fOhm_m2": 0.0032, "the_bulk's_per_fOhm_m2": 0.597, "over_the_bulk's": 0.0053, "quanta_with_the_chemical_potential_shifted_by_eV": {"-0.2": 0.72, "-0.1": 0.0945, "+0.1": 0.164, "+0.2": 0.949}, "conductivity_over_the_bulk's_if_all_states_had_one_lifetime": 0.0009}}, "gap_eV": 0.31, "density_of_states_at_the_chemical_potential_per_eV_and_atom_of_the_conductor": 0.0118, "the_bulk's_density_of_states": 0.38, "work_function_eV": 4.33, "excess_energy_eV_per_atom": 1.622, "excess_energy_per_nominal_surface_J_m2": 2.07, "moments_in_the_atoms'_spheres_muB": {"least": -0.35, "most": 0.35, "sum": 0.0}}, "RPBE": {"lengths_scaled_by": 1.0101, "ballistic_conductance_along": {"[010]": {"in_quanta_of_2e2_over_h": 0.0005, "per_area_of_the_cross_section_per_fOhm_m2": 0.0003, "the_bulk's_per_fOhm_m2": 0.585, "over_the_bulk's": 0.0004, "quanta_with_the_chemical_potential_shifted_by_eV": {"-0.2": 0.28, "-0.1": 0.0078, "+0.1": 0.0168, "+0.2": 0.459}, "conductivity_over_the_bulk's_if_all_states_had_one_lifetime": 0.0001}}, "gap_eV": 0.44, "density_of_states_at_the_chemical_potential_per_eV_and_atom_of_the_conductor": 0.0011, "the_bulk's_density_of_states": 0.397, "work_function_eV": 4.26, "excess_energy_eV_per_atom": 1.258, "excess_energy_per_nominal_surface_J_m2": 1.56, "moments_in_the_atoms'_spheres_muB": {"least": -0.43, "most": 0.43, "sum": 0.0}}}, "agreement_on_the_conductance_per_area": {"[010]": {"range_across_methods_as_percent_of_their_mean": 277, "it_is": "below the bulk's in every method"}}, "inside_the_wire": {"about": "In r²SCAN.", "a_bond_joins_atoms_of_the_ideal_cut_within_A": 3.06, "percent_of_the_bulk's_bonds_lost": 53, "mean_change_in_a_bond's_length_percent": 0.9, "widest_distance_across_between_nuclei_A": 2.9, "percent_of_atoms_that_lost_a_bond": 100}, "structure_in_r²SCAN": {"repeat_A": [[8.2338, 0.0, 0.0]], "currents'_directions": {"[010]": [1.0, 0.0, 0.0]}, "atoms_A": [["Ti", 4.195, 3.481, 5.003], ["Si", 2.058, 2.225, 4.883], ["Si", 6.175, 2.173, 5.87], ["Ti", 2.06, 3.416, 7.027], ["Si", 4.943, 3.401, 7.542], ["Si", 7.41, 3.401, 7.541], ["Ti", -0.079, 3.48, 5.002], ["Si", 6.175, 4.732, 5.95], ["Si", 2.057, 4.739, 4.962]], "their_moments_muB": [-0.56, 0.0, 0.0, 0.0, 0.0, 0.0, 0.57, 0.0, 0.0]}, "notes_on_the_results": {"doubts": ["An atom moved by 1.3 Å from the ideal cut, so this has partly rebuilt itself, and may no longer have the named faces or the crystal's packing.", "It has moments in r²SCAN, unlike the bulk in these runs. r²SCAN tends to overestimate a metal's moments, so they may be too large or spurious.", "In r²SCAN, PBEsol and RPBE it has a gap, so only thermal carriers conduct, and their number is very unsure, as these functionals usually underestimate gaps. The work function is then counted from within that gap."]}, "run_times": ["r²SCAN relaxation of a bulk crystal, in VASP, 2 runs (6 atoms): 101 to 345 s each on 16 vCPUs (AMD EPYC).", "r²SCAN bands of a bulk crystal, in VASP (6 atoms): 865 s on 32 vCPUs (AMD EPYC).", "PBEsol relaxation of a bulk crystal, in VASP, 2 runs (6 atoms): 52 to 232 s each on 16 vCPUs (AMD EPYC).", "PBEsol bands of a bulk crystal, in VASP (6 atoms): 338 s on 32 vCPUs (Intel Xeon).", "RPBE relaxation of a bulk crystal, in VASP, 2 runs (6 atoms): 48 to 154 s each on 16 vCPUs (AMD EPYC).", "RPBE bands of a bulk crystal, in VASP (6 atoms): 447 s on 32 vCPUs (AMD EPYC).", "PBEsol relaxation of a wire, in VASP, 2 runs (9 atoms): 91 to 111 s each on 32 vCPUs (AMD EPYC, Intel Xeon).", "PBEsol relaxation of a wire, in VASP, which ended unfinished (9 atoms): 242 s on 32 vCPUs (AMD EPYC).", "r²SCAN relaxation of a wire, in VASP, 2 runs (9 atoms): 151 to 167 s each on 32 vCPUs (AMD EPYC, Intel Xeon).", "r²SCAN single point of a wire, in VASP, 5 runs (9 atoms): 73 to 136 s each on 32 vCPUs (AMD EPYC, Intel Xeon).", "r²SCAN relaxation of a wire, in VASP, which ended unfinished (9 atoms): 230 s on 32 vCPUs (AMD EPYC).", "r²SCAN bands of a wire, in VASP (9 atoms): 405 s on 32 vCPUs (Intel Xeon).", "r²SCAN single point of a bulk crystal, in VASP (6 atoms): 210 s on 16 vCPUs (Intel Xeon).", "PBEsol bands of a wire, in VASP (9 atoms): 233 s on 32 vCPUs (AMD EPYC).", "PBEsol single point of a wire, in VASP (9 atoms): 48 s on 32 vCPUs (Intel Xeon).", "PBEsol single point of a bulk crystal, in VASP (6 atoms): 217 s on 16 vCPUs (AMD EPYC).", "RPBE bands of a wire, in VASP (9 atoms): 331 s on 32 vCPUs (AMD EPYC).", "RPBE single point of a wire, in VASP (9 atoms): 53 s on 32 vCPUs (AMD EPYC).", "RPBE single point of a bulk crystal, in VASP (6 atoms): 117 s on 16 vCPUs (AMD EPYC)."]}